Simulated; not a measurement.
{"formula": "MgSiTeO6", "space_group": "P-31c", "property": "electronic permittivity and Born charges", "method": {"name": "HSE06 perturbation theory, with the ions held, on the structure from r²SCAN", "program": "dft", "known_error": "In our tests of HSE06 on 19 crystals without moments, the electronic permittivity was typically 2% from the measured one, and at worst 35% too low."}, "notes": ["The indices and the reflectance, at normal incidence, hold well below the gap and above the vibrations, and the polarisability is by Clausius and Mossotti's relation. A single permittivity is a mean over directions, and the single index and the reflectance follow from the mean electronic permittivity. The principal indices are listed lowest first, and the birefringence is their spread.", "Tensors have x along a and y in the plane of a and b, and a Born tensor is that of the atom at its site's listed position, with a row for each direction of the field.", "The structure's stability wasn't tested in HSE06.", "The values leave out spin–orbit coupling.", "The remaining notes are on the crystal's structure and ground state.", "The gap in r²SCAN is typically 20 to 30% too narrow, by our tests."], "values": {"electronic_permittivity": 3.24, "refractive_index": 1.8, "principal_refractive_indices": [1.682, 1.857, 1.857], "birefringence": 0.176, "reflectance_below_the_gap": 0.082, "electronic_polarisability_Å3_per_formula_unit": 9.42, "electronic_permittivity_tensor": [[3.45, 0, 0], [0, 3.45, 0], [0, 0, 2.83]], "born_charges_e": [{"site": "Mg", "mean": 2.41, "tensor": [[2.27, -0.21, 0], [0.21, 2.27, 0], [0, 0, 2.67]]}, {"site": "Si", "mean": 3.62, "tensor": [[4.26, 0, 0], [0, 4.26, 0], [0, 0, 2.34]]}, {"site": "Te", "mean": 4.75, "tensor": [[5.25, 0, 0], [0, 5.25, 0], [0, 0, 3.74]]}, {"site": "O", "mean": -1.8, "tensor": [[-2.12, -0.34, 0.07], [-0.26, -1.81, -0.28], [0.22, -0.3, -1.46]]}]}, "structure": {"cell": {"a": 4.851, "c": 9.052}, "sites": [["Mg", "2b", 0, 0, 0], ["Si", "2c", "1/3", "2/3", 0.25], ["Te", "2d", "2/3", "1/3", 0.25], ["O", "12i", 0.0199, 0.3707, 0.1381]], "relaxed_in": "r²SCAN", "starting_structure": "a calculated one from the Alexandria database"}, "ground_state": {"method": "r²SCAN", "program": "dft", "energy_above_hull_meV_per_atom": 49, "magnetic_order": "none"}, "run_times": {"this_property": ["HSE06 single point (18 atoms, 18 k-points): 13 s on 16 vCPUs (Intel Xeon).", "HSE06 DFPT permittivity and Born charges with their ground state (18 atoms, 18 k-points, further k-points of its own for the field's response): 32 s on 16 vCPUs (AMD EPYC).", "Together these used 12 vCPU-minutes."]}}